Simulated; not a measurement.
{"formula": "ZnSnSb2", "space_group": "I-42d", "property": "relaxed structure and ground state", "method": {"name": "PBE0", "program": "dft", "in_general": "The crystal is relaxed with density functional theory in a plane-wave PAW code, using PBE0, a hybrid functional with a quarter of exact exchange, with spin. DFT starts from a learned potential's guess (PET-MAD or PET-OMat) where that lies near the starting structure, and from the starting structure too where the guess goes far. A few collinear magnetic orders are tried wherever a moment survives, and the relaxation keeps the starting symmetry unless such an order lowers it. All this is at 0 K, for perfectly ordered crystals, without zero-point energy, spin–orbit coupling, a Hubbard U or long-range dispersion forces. Here r²SCAN relaxes each crystal first and searches its magnetic orders. PBE0 then relaxes it again on a coarser k-mesh, and its energy is corrected to the usual mesh by the change that r²SCAN shows between the two. In HSE06, where we tested it, that leaves an error of about 2 meV per atom in an insulator, and up to 20 in a metal. Where both functionals give a crystal no moments and a gap of over 0.15 eV, and r²SCAN shows that the coarser mesh displaces its structure, that is corrected in the same way."}, "values": {"volume_Å3_per_atom": 31.56, "density_g_per_cm3": 5.62, "formation_energy_eV_per_atom": -0.134, "band_gap_eV": 1.04, "least_direct_gap_eV": 1.04, "magnetic_order": "none"}, "structure": {"cell": {"a": 6.315, "c": 12.664}, "sites": [["Zn", "4a", 0, 0, 0], ["Sn", "4b", 0, 0, 0.5], ["Sb", "8d", 0.2278, 0.25, 0.125]], "relaxed_in": "PBE0", "starting_structure": "a calculated one from the Materials Project", "before_relaxation": {"space_group": "I-42d", "cell": {"a": 6.312, "c": 12.686}, "sites": [["Zn", "4a", 0, 0, 0], ["Sn", "4b", 0, 0, 0.5], ["Sb", "8d", 0.2242, 0.25, 0.125]]}}, "notes_on_the_results": {"notes": ["Relaxed ZnSnSb₂: space group I-42d, 8 atoms in the primitive cell, 31.56 Å³ per atom, 5.62 g/cm³", "Neighbours: Zn has 4 Sb at 2.66 Å [tetrahedron]. Sn has 4 Sb at 2.82 Å [tetrahedron]. Sb has 2 Zn at 2.66 Å and 2 Sn at 2.82 Å.", "Formation energy: −0.134 eV per atom, from hcp Zn (space group P6_3/mmc), grey Sn (space group Fd-3m) and rhombohedral Sb (space group R-3m).", "Magnetism: no moments.", "r²SCAN had relaxed the crystal to 31.54 Å³ per atom.", "Band gap (PBE0): 1.04 eV, direct, at Γ. On this structure r²SCAN's gap is 0.20 eV, and direct."]}, "run_times": {"this_calculation": ["r²SCAN single point, 7 runs (8 atoms): from 3 s (75 k-points, light settings) to 29 s (6×6×6 k-mesh) on 4 vCPUs, summing to 94 s.", "r²SCAN relaxation (8 atoms, 75 k-points, 4 steps): 44 s on 4 vCPUs (Intel Xeon Platinum 8488C).", "PBE0 relaxation (8 atoms, 32 k-points, 4 steps): 2.5 min on 16 vCPUs (AMD EPYC).", "r²SCAN single point with band energies, 3 runs (8 atoms, 5×5×5 k-mesh): from 11 s (bands at 10 k-points) to 48 s (bands at 61 k-points) on 4 vCPUs, summing to 71 s.", "PBE0 single point (8 atoms, 75 k-points): 43 s on 16 vCPUs (AMD EPYC).", "PBE0 single point with band energies (8 atoms, 75 k-points, bands at 3 k-points): 2.4 min on 16 vCPUs (AMD EPYC).", "Together these used 1.7 vCPU-hours."]}}